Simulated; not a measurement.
{"material": "amorphous Si₀.₉Be₀.₁O₁.₉ on GaN", "family": "amorphous insulators on GaN and silicon carbide", "design": {"channel": "GaN", "host": "Si", "guest": "Be", "share": 0.1, "nitrogen": 0}, "what": "one periodic stack of amorphous Si₀.₉Be₀.₁O₁.₉ and GaN(0001), with two interfaces", "formula": "Be4Ga120H18N120O89Si38", "method": "Quenched from the melt with the learned potential PET-MAD, and partly relaxed in r²SCAN with the channel's inner planes held. The barriers use this stack's line-up, HSE06 edges for the channel, and dielectric-dependent PBE0 edges for the vibrating glass. The channel is two mirrored halves, whose backs are capped with hydrogen and face each other across a gap.", "check_against_measurements": {"summary": "Barriers for holes were compared with 18 photoemission values from three groups, mostly of simple oxides on GaN. A change of insulator within one group's values was 0.63 eV off, against 1.03 eV for predicting no change, but among the metal oxides alone it was hardly better than predicting no change. Barriers for electrons failed the same check (1.6 eV off, no better than no change), and oxynitrides, the interface's own dipole and the other properties are unchecked.", "properties": {"barrier for holes": {"bar": "missed, with an error in a change of 0.63 eV, where 0.5 was allowed and predicting no change gives 1.03", "least_change_taken_as_resolved": "0.65 eV"}}, "failed": {"barrier for electrons": "an error in a change of 1.63 eV, against a bar of 0.50 and 1.60 for predicting no change"}}, "caveats": ["The hybrid's gaps of these glasses can miss those of real films by about 2 eV either way. Silica's is 9.9 eV against a measured 8.9 (Afanas'ev and Stesmans, 2000), and MgO's barriers on GaN are 2.3 eV for holes and 0.1 for electrons, against a measured 1.2 and 2.8 (Supardan and colleagues, 2019)."], "caution": "Some of these results are doubtful; see the notes after them.", "against_photoemission": "This very pair wasn't compared. In the check's SiO₂ on GaN, the barrier for holes is within 0.1 eV of the median of 2 series of measurements (whose values span 1.2 eV). This design may miss by another amount.", "quench_ps": 13.8, "barriers_ev": {"electrons": 3.878, "holes": 2.482}, "r2scan_gap_at_one_k_point_ev": 2.248, "largest_force_left_ev_angstrom": 0.031, "structure_from_learned_potential": {"lattice_angstrom": [[9.567, 5.524, 0.0], [-9.567, 5.524, 0.0], [0.0, 0.0, 47.375]], "sites_fractional": [["Ga", 0.0072, 0.5024, 0.5894], ["Ga", 0.1717, 0.8303, 0.5946], ["Ga", 0.0011, 0.9992, 0.591], ["Ga", 0.1687, 0.3368, 0.5898], ["Ga", 0.339, 0.6689, 0.5902], ["Ga", 0.3352, 0.1732, 0.5927], ["Ga", 0.503, 0.5016, 0.595], ["Ga", 0.673, 0.847, 0.5956], ["Ga", 0.5045, 0.0022, 0.5863], ["Ga", 0.6736, 0.3332, 0.595], ["Ga", 0.8375, 0.6674, 0.5949], ["Ga", 0.8429, 0.1721, 0.5912], ["N", 0.1745, 0.6731, 0.5771], ["N", 0.3355, 0.0036, 0.5805], ["N", 0.1663, 0.1674, 0.5781], ["N", 0.3398, 0.5005, 0.5777], ["N", 0.5047, 0.8359, 0.5781], ["N", 0.508, 0.3363, 0.5801], ["N", 0.6701, 0.6738, 0.5825], ["N", 0.8362, 0.003, 0.5781], ["N", 0.6713, 0.1678, 0.5783], ["N", 0.836, 0.5006, 0.5795], ["N", 0.0056, 0.8308, 0.5797], ["N", 0.0064, 0.3366, 0.5759], ["Ga", 0.1677, 0.6681, 0.5369], ["Ga", 0.3316, 0.0, 0.5376], ["Ga", 0.166, 0.1666, 0.5371], ["Ga", 0.3346, 0.4996, 0.5371], ["Ga", 0.5011, 0.8324, 0.5368], ["Ga", 0.5018, 0.3344, 0.5386], ["Ga", 0.667, 0.6678, 0.5393], ["Ga", 0.8331, 0.0, 0.5375], ["Ga", 0.6688, 0.1688, 0.537], ["Ga", 0.833, 0.5, 0.5381], ["Ga", 0.0005, 0.8318, 0.5383], ["Ga", 0.001, 0.3337, 0.5361], ["N", 0.0, 0.5, 0.5239], ["N", 0.1667, 0.8333, 0.5239], ["N", 0.0, 0.0, 0.5239], ["N", 0.1667, 0.3333, 0.5239], ["N", 0.3333, 0.6667, 0.5239], ["N", 0.3333, 0.1667, 0.5239], ["N", 0.5, 0.5, 0.5239], ["N", 0.6667, 0.8333, 0.5239], ["N", 0.5, 0.0, 0.5239], ["N", 0.6667, 0.3333, 0.5239], ["N", 0.8333, 0.6667, 0.5239], ["N", 0.8333, 0.1667, 0.5239], ["Ga", 0.0, 0.5, 0.4826], ["Ga", 0.1667, 0.8333, 0.4826], ["Ga", 0.0, 0.0, 0.4826], ["Ga", 0.1667, 0.3333, 0.4826], ["Ga", 0.3333, 0.6667, 0.4826], ["Ga", 0.3333, 0.1667, 0.4826], ["Ga", 0.5, 0.5, 0.4826], ["Ga", 0.6667, 0.8333, 0.4826], ["Ga", 0.5, 0.0, 0.4826], ["Ga", 0.6667, 0.3333, 0.4826], ["Ga", 0.8333, 0.6667, 0.4826], ["Ga", 0.8333, 0.1667, 0.4826], ["N", 0.1667, 0.6667, 0.4691], ["N", 0.3333, 1.0, 0.4691], ["N", 0.1667, 0.1667, 0.4691], ["N", 0.3333, 0.5, 0.4691], ["N", 0.5, 0.8333, 0.4691], ["N", 0.5, 0.3333, 0.4691], ["N", 0.6667, 0.6667, 0.4691], ["N", 0.8333, 1.0, 0.4691], ["N", 0.6667, 0.1667, 0.4691], ["N", 0.8333, 0.5, 0.4691], ["N", 0.0, 0.8333, 0.4691], ["N", 1.0, 0.3333, 0.4691], ["Ga", 0.1667, 0.6667, 0.4278], ["Ga", 0.3333, 1.0, 0.4278], ["Ga", 0.1667, 0.1667, 0.4278], ["Ga", 0.3333, 0.5, 0.4278], ["Ga", 0.5, 0.8333, 0.4278], ["Ga", 0.5, 0.3333, 0.4278], ["Ga", 0.6667, 0.6667, 0.4278], ["Ga", 0.8333, 1.0, 0.4278], ["Ga", 0.6667, 0.1667, 0.4278], ["Ga", 0.8333, 0.5, 0.4278], ["Ga", 0.0, 0.8333, 0.4278], ["Ga", 1.0, 0.3333, 0.4278], ["N", 0.0, 0.5, 0.4143], ["N", 0.1667, 0.8333, 0.4143], ["N", 0.0, 0.0, 0.4143], ["N", 0.1667, 0.3333, 0.4143], ["N", 0.3333, 0.6667, 0.4143], ["N", 0.3333, 0.1667, 0.4143], ["N", 0.5, 0.5, 0.4143], ["N", 0.6667, 0.8333, 0.4143], ["N", 0.5, 0.0, 0.4143], ["N", 0.6667, 0.3333, 0.4143], ["N", 0.8333, 0.6667, 0.4143], ["N", 0.8333, 0.1667, 0.4143], ["Ga", 0.0, 0.5, 0.373], ["Ga", 0.1667, 0.8333, 0.373], ["Ga", 0.0, 0.0, 0.373], ["Ga", 0.1667, 0.3333, 0.373], ["Ga", 0.3333, 0.6667, 0.373], ["Ga", 0.3333, 0.1667, 0.373], ["Ga", 0.5, 0.5, 0.373], ["Ga", 0.6667, 0.8333, 0.373], ["Ga", 0.5, 0.0, 0.373], ["Ga", 0.6667, 0.3333, 0.373], ["Ga", 0.8333, 0.6667, 0.373], ["Ga", 0.8333, 0.1667, 0.373], ["N", 0.1667, 0.6667, 0.3594], ["N", 0.3333, 1.0, 0.3594], ["N", 0.1667, 0.1667, 0.3594], ["N", 0.3333, 0.5, 0.3594], ["N", 0.5, 0.8333, 0.3594], ["N", 0.5, 0.3333, 0.3594], ["N", 0.6667, 0.6667, 0.3594], ["N", 0.8333, 1.0, 0.3594], ["N", 0.6667, 0.1667, 0.3594], ["N", 0.8333, 0.5, 0.3594], ["N", 0.0, 0.8333, 0.3594], ["N", 1.0, 0.3333, 0.3594], ["H", 0.3333, 1.0, 0.3379], ["H", 0.1667, 0.1667, 0.3379], ["H", 0.3333, 0.5, 0.3379], ["H", 0.5, 0.8333, 0.3379], ["H", 0.6667, 0.6667, 0.3379], ["H", 0.6667, 0.1667, 0.3379], ["H", 0.8333, 0.5, 0.3379], ["H", 0.0, 0.8333, 0.3379], ["H", 1.0, 0.3333, 0.3379], ["Ga", 0.9937, 0.504, 0.9959], ["Ga", 0.1633, 0.8344, 0.0001], ["Ga", 0.9906, 0.9923, 0.0012], ["Ga", 0.1628, 0.3321, 0.0041], ["Ga", 0.3211, 0.6521, 0.9957], ["Ga", 0.3341, 0.1679, 0.0031], ["Ga", 0.4978, 0.4945, 0.0011], ["Ga", 0.6777, 0.8342, 0.0002], ["Ga", 0.5001, 0.9983, 0.006], ["Ga", 0.6623, 0.3312, 0.9998], ["Ga", 0.8294, 0.6774, 0.9955], ["Ga", 0.8334, 0.1671, 0.0012], ["N", 0.1651, 0.6673, 0.0116], ["N", 0.3347, 0.0007, 0.0149], ["N", 0.164, 0.1654, 0.0138], ["N", 0.3313, 0.4974, 0.0137], ["N", 0.4976, 0.8257, 0.0091], ["N", 0.4975, 0.3299, 0.0157], ["N", 0.6607, 0.6597, 0.0141], ["N", 0.8343, 0.0055, 0.0159], ["N", 0.6658, 0.1657, 0.0141], ["N", 0.8286, 0.4991, 0.0117], ["N", 0.9978, 0.8312, 0.0142], ["N", 0.9991, 0.3381, 0.013], ["Ga", 0.1659, 0.666, 0.0534], ["Ga", 0.3322, 0.9997, 0.056], ["Ga", 0.1658, 0.166, 0.0555], ["Ga", 0.3343, 0.5006, 0.055], ["Ga", 0.4998, 0.83, 0.0543], ["Ga", 0.5007, 0.3336, 0.0558], ["Ga", 0.6675, 0.6652, 0.0546], ["Ga", 0.8339, 0.0009, 0.0558], ["Ga", 0.6681, 0.1686, 0.0555], ["Ga", 0.8334, 0.5009, 0.0531], ["Ga", 0.9986, 0.8317, 0.0547], ["Ga", 0.9992, 0.3348, 0.0547], ["N", 0.0, 0.5, 0.0683], ["N", 0.1667, 0.8333, 0.0683], ["N", 0.0, 0.0, 0.0683], ["N", 0.1667, 0.3333, 0.0683], ["N", 0.3333, 0.6667, 0.0683], ["N", 0.3333, 0.1667, 0.0683], ["N", 0.5, 0.5, 0.0683], ["N", 0.6667, 0.8333, 0.0683], ["N", 0.5, 0.0, 0.0683], ["N", 0.6667, 0.3333, 0.0683], ["N", 0.8333, 0.6667, 0.0683], ["N", 0.8333, 0.1667, 0.0683], ["Ga", 0.0, 0.5, 0.1096], ["Ga", 0.1667, 0.8333, 0.1096], ["Ga", 0.0, 0.0, 0.1096], ["Ga", 0.1667, 0.3333, 0.1096], ["Ga", 0.3333, 0.6667, 0.1096], ["Ga", 0.3333, 0.1667, 0.1096], ["Ga", 0.5, 0.5, 0.1096], ["Ga", 0.6667, 0.8333, 0.1096], ["Ga", 0.5, 0.0, 0.1096], ["Ga", 0.6667, 0.3333, 0.1096], ["Ga", 0.8333, 0.6667, 0.1096], ["Ga", 0.8333, 0.1667, 0.1096], ["N", 0.1667, 0.6667, 0.1232], ["N", 0.3333, 1.0, 0.1232], ["N", 0.1667, 0.1667, 0.1232], ["N", 0.3333, 0.5, 0.1232], ["N", 0.5, 0.8333, 0.1232], ["N", 0.5, 0.3333, 0.1232], ["N", 0.6667, 0.6667, 0.1232], ["N", 0.8333, 1.0, 0.1232], ["N", 0.6667, 0.1667, 0.1232], ["N", 0.8333, 0.5, 0.1232], ["N", 0.0, 0.8333, 0.1232], ["N", 1.0, 0.3333, 0.1232], ["Ga", 0.1667, 0.6667, 0.1645], ["Ga", 0.3333, 1.0, 0.1645], ["Ga", 0.1667, 0.1667, 0.1645], ["Ga", 0.3333, 0.5, 0.1645], ["Ga", 0.5, 0.8333, 0.1645], ["Ga", 0.5, 0.3333, 0.1645], ["Ga", 0.6667, 0.6667, 0.1645], ["Ga", 0.8333, 1.0, 0.1645], ["Ga", 0.6667, 0.1667, 0.1645], ["Ga", 0.8333, 0.5, 0.1645], ["Ga", 0.0, 0.8333, 0.1645], ["Ga", 1.0, 0.3333, 0.1645], ["N", 0.0, 0.5, 0.178], ["N", 0.1667, 0.8333, 0.178], ["N", 0.0, 0.0, 0.178], ["N", 0.1667, 0.3333, 0.178], ["N", 0.3333, 0.6667, 0.178], ["N", 0.3333, 0.1667, 0.178], ["N", 0.5, 0.5, 0.178], ["N", 0.6667, 0.8333, 0.178], ["N", 0.5, 0.0, 0.178], ["N", 0.6667, 0.3333, 0.178], ["N", 0.8333, 0.6667, 0.178], ["N", 0.8333, 0.1667, 0.178], ["Ga", 0.0, 0.5, 0.2193], ["Ga", 0.1667, 0.8333, 0.2193], ["Ga", 0.0, 0.0, 0.2193], ["Ga", 0.1667, 0.3333, 0.2193], ["Ga", 0.3333, 0.6667, 0.2193], ["Ga", 0.3333, 0.1667, 0.2193], ["Ga", 0.5, 0.5, 0.2193], ["Ga", 0.6667, 0.8333, 0.2193], ["Ga", 0.5, 0.0, 0.2193], ["Ga", 0.6667, 0.3333, 0.2193], ["Ga", 0.8333, 0.6667, 0.2193], ["Ga", 0.8333, 0.1667, 0.2193], ["N", 0.1667, 0.6667, 0.2328], ["N", 0.3333, 1.0, 0.2328], ["N", 0.1667, 0.1667, 0.2328], ["N", 0.3333, 0.5, 0.2328], ["N", 0.5, 0.8333, 0.2328], ["N", 0.5, 0.3333, 0.2328], ["N", 0.6667, 0.6667, 0.2328], ["N", 0.8333, 1.0, 0.2328], ["N", 0.6667, 0.1667, 0.2328], ["N", 0.8333, 0.5, 0.2328], ["N", 0.0, 0.8333, 0.2328], ["N", 1.0, 0.3333, 0.2328], ["H", 0.3333, 1.0, 0.2543], ["H", 0.1667, 0.1667, 0.2543], ["H", 0.3333, 0.5, 0.2543], ["H", 0.5, 0.8333, 0.2543], ["H", 0.6667, 0.6667, 0.2543], ["H", 0.6667, 0.1667, 0.2543], ["H", 0.8333, 0.5, 0.2543], ["H", 0.0, 0.8333, 0.2543], ["H", 1.0, 0.3333, 0.2543], ["O", 0.1728, 0.0034, 0.9165], ["O", 0.5887, 0.07, 0.9058], ["O", 0.1839, 0.8828, 0.8689], ["Si", 0.0779, 0.3348, 0.8229], ["Si", 0.6144, 0.4814, 0.8993], ["Si", 0.7358, 0.1669, 0.8889], ["Si", 0.1913, 0.5255, 0.8748], ["O", 0.7918, 0.8356, 0.9725], ["O", 0.8506, 0.846, 0.7759], ["O", 0.827, 0.63, 0.633], ["Si", 0.5836, 0.7814, 0.7136], ["Si", 0.4881, 0.3203, 0.9501], ["O", 0.1234, 0.1312, 0.7712], ["Be", 0.389, 0.1304, 0.7806], ["O", 0.7386, 0.549, 0.6876], ["O", 0.6604, 0.9171, 0.6302], ["O", 0.3358, 0.1244, 0.7487], ["Si", 0.6407, 0.9605, 0.6614], ["Si", 0.8707, 0.8807, 0.8096], ["O", 0.5766, 0.4053, 0.7297], ["O", 0.1508, 0.4718, 0.803], ["O", 0.7376, 0.065, 0.8649], ["O", 0.6235, 0.8699, 0.7433], ["O", 0.8657, 0.2372, 0.9105], ["O", 0.4584, 0.9505, 0.7754], ["Si", 0.3424, 0.8097, 0.7908], ["O", 0.0117, 0.492, 0.958], ["O", 0.8177, 0.7348, 0.8267], ["O", 0.8787, 0.9369, 0.8718], ["O", 0.394, 0.6918, 0.7928], ["O", 0.2552, 0.8444, 0.6924], ["O", 0.4995, 0.7924, 0.9074], ["Si", 0.0214, 0.5221, 0.6836], ["O", 0.4794, 0.9243, 0.6665], ["Be", 0.4877, 0.2697, 0.744], ["Si", 0.3259, 0.3361, 0.6435], ["O", 0.2089, 0.9017, 0.9642], ["O", 0.8942, 0.6556, 0.9617], ["O", 0.1844, 0.6547, 0.8602], ["O", 0.0966, 0.3188, 0.707], ["O", 0.7483, 0.3032, 0.8741], ["O", 0.422, 0.7443, 0.7081], ["Si", 0.7113, 0.3848, 0.8512], ["Si", 0.1345, 0.479, 0.9423], ["O", 0.8089, 0.3655, 0.7825], ["Si", 0.2422, 0.5769, 0.7785], ["O", 0.3205, 0.8798, 0.9146], ["O", 0.2285, 0.4954, 0.7494], ["O", 0.5702, 0.5993, 0.901], ["Si", 0.1889, 0.0225, 0.9503], ["Si", 0.5073, 0.6838, 0.8849], ["Be", 0.8997, 0.9364, 0.9022], ["O", 0.1628, 0.2513, 0.8215], ["O", 0.0594, 0.5148, 0.6257], ["O", 0.0121, 0.1064, 0.6724], ["O", 0.4716, 0.4662, 0.6334], ["O", 0.9025, 0.0374, 0.926], ["O", 0.6169, 0.439, 0.8668], ["O", 0.6722, 0.8801, 0.687], ["O", 0.8854, 0.3921, 0.671], ["Si", 0.9882, 0.9606, 0.6596], ["Si", 0.9265, 0.7669, 0.7611], ["O", 0.0814, 0.3069, 0.9456], ["O", 0.2782, 0.5737, 0.96], ["Si", 0.894, 0.6786, 0.9283], ["O", 0.0305, 0.5091, 0.7175], ["O", 0.8717, 0.8133, 0.6743], ["O", 0.8789, 0.8159, 0.9224], ["Si", 0.2695, 0.8194, 0.8524], ["O", 0.4269, 0.8963, 0.8652], ["Si", 0.1612, 0.1228, 0.8047], ["O", 0.6851, 0.2966, 0.6322], ["Si", 0.163, 0.8307, 0.6648], ["Si", 0.1758, 0.8671, 0.9031], ["Si", 0.6636, 0.3479, 0.7939], ["O", 0.0752, 0.8902, 0.7482], ["O", 0.4895, 0.454, 0.9637], ["O", 0.8177, 0.1472, 0.9636], ["O", 0.7246, 0.126, 0.6683], ["O", 0.049, 0.015, 0.9633], ["O", 0.1494, 0.5083, 0.9082], ["Si", 0.0825, 0.4079, 0.732], ["Si", 0.4142, 0.8811, 0.6978], ["O", 0.9222, 0.2385, 0.8085], ["Si", 0.1969, 0.5275, 0.6394], ["O", 0.5977, 0.2813, 0.9637], ["O", 0.7181, 0.1119, 0.7658], ["O", 0.7678, 0.5424, 0.9132], ["O", 0.3547, 0.5673, 0.873], ["Si", 0.1383, 0.2136, 0.6928], ["O", 0.5021, 0.3397, 0.9163], ["O", 0.2896, 0.849, 0.8191], ["O", 0.6857, 0.5038, 0.7959], ["O", 0.1713, 0.5466, 0.6725], ["O", 0.6005, 0.6473, 0.7169], ["O", 0.3052, 0.1226, 0.8056], ["O", 0.297, 0.1921, 0.6294], ["O", 0.2003, 0.3761, 0.6315], ["O", 0.129, 0.9546, 0.6671], ["Si", 0.6822, 0.5597, 0.7192], ["O", 0.5404, 0.2451, 0.7732], ["O", 0.2054, 0.7023, 0.7719], ["O", 0.2002, 0.8181, 0.6329], ["O", 0.6083, 0.7818, 0.8601], ["O", 0.0102, 0.6699, 0.6743], ["O", 0.3429, 0.6513, 0.6284], ["O", 0.0438, 0.7215, 0.9134], ["Si", 0.9189, 0.1841, 0.9369], ["O", 0.8246, 0.6551, 0.7378], ["Si", 0.8548, 0.249, 0.7784], ["Si", 0.8324, 0.6121, 0.8121], ["Si", 0.8462, 0.6607, 0.6657], ["O", 0.0343, 0.9786, 0.8167], ["O", 0.1482, 0.1154, 0.7163], ["Si", 0.4635, 0.9132, 0.8988], ["Si", 0.1664, 0.0608, 0.746], ["O", 0.97, 0.3016, 0.754], ["O", 0.7776, 0.9449, 0.8212], ["O", 0.627, 0.2799, 0.8253], ["O", 0.8496, 0.5187, 0.8369], ["O", 0.5053, 0.0023, 0.7222], ["O", 0.2872, 0.3082, 0.6767], ["O", 0.9504, 0.6832, 0.7873], ["Be", 0.8885, 0.9168, 0.9475], ["Si", 0.7508, 0.9312, 0.8552], ["O", 0.9504, 0.9508, 0.6272], ["Si", 0.7953, 0.2647, 0.6486], ["Si", 0.5805, 0.9861, 0.7512], ["O", 0.0891, 0.3879, 0.8556], ["O", 0.8875, 0.2327, 0.6269], ["O", 0.3272, 0.1772, 0.9602]]}, "structure_after_r2scan": {"lattice_angstrom": [[9.567, 5.524, 0.0], [-9.567, 5.524, 0.0], [0.0, 0.0, 47.375]], "sites_fractional": [["Ga", 0.0043, 0.5016, 0.5891], ["Ga", 0.1687, 0.8292, 0.5943], ["Ga", 0.9991, 0.9976, 0.5908], ["Ga", 0.1665, 0.3357, 0.5897], ["Ga", 0.3364, 0.6676, 0.5905], ["Ga", 0.333, 0.1723, 0.5929], ["Ga", 0.5004, 0.5003, 0.5951], ["Ga", 0.6711, 0.8459, 0.5957], ["Ga", 0.503, 0.0016, 0.5869], ["Ga", 0.6705, 0.331, 0.5948], ["Ga", 0.8347, 0.6659, 0.5947], ["Ga", 0.8404, 0.1713, 0.5911], ["N", 0.1725, 0.6722, 0.5771], ["N", 0.3337, 0.0029, 0.5806], ["N", 0.1644, 0.1667, 0.578], ["N", 0.3376, 0.4998, 0.5778], ["N", 0.5025, 0.8348, 0.5784], ["N", 0.5057, 0.3354, 0.5801], ["N", 0.6676, 0.6725, 0.5824], ["N", 0.8341, 0.0021, 0.5782], ["N", 0.6694, 0.1667, 0.578], ["N", 0.8331, 0.499, 0.5794], ["N", 0.003, 0.8292, 0.5794], ["N", 0.0044, 0.3357, 0.576], ["Ga", 0.1676, 0.668, 0.537], ["Ga", 0.3315, 0.0001, 0.5378], ["Ga", 0.1658, 0.1666, 0.5372], ["Ga", 0.3344, 0.4997, 0.5372], ["Ga", 0.5008, 0.8324, 0.537], ["Ga", 0.5016, 0.3344, 0.5386], ["Ga", 0.6666, 0.6677, 0.5394], ["Ga", 0.8328, 1.0, 0.5376], ["Ga", 0.6684, 0.1684, 0.537], ["Ga", 0.8325, 0.4998, 0.5381], ["Ga", 0.0001, 0.8315, 0.5381], ["Ga", 0.0008, 0.3335, 0.5361], ["N", 0.0, 0.5, 0.5239], ["N", 0.1667, 0.8333, 0.5239], ["N", 0.0, 0.0, 0.5239], ["N", 0.1667, 0.3333, 0.5239], ["N", 0.3333, 0.6667, 0.5239], ["N", 0.3333, 0.1667, 0.5239], ["N", 0.5, 0.5, 0.5239], ["N", 0.6667, 0.8333, 0.5239], ["N", 0.5, 0.0, 0.5239], ["N", 0.6667, 0.3333, 0.5239], ["N", 0.8333, 0.6667, 0.5239], ["N", 0.8333, 0.1667, 0.5239], ["Ga", 0.0, 0.5, 0.4826], ["Ga", 0.1667, 0.8333, 0.4826], ["Ga", 0.0, 0.0, 0.4826], ["Ga", 0.1667, 0.3333, 0.4826], ["Ga", 0.3333, 0.6667, 0.4826], ["Ga", 0.3333, 0.1667, 0.4826], ["Ga", 0.5, 0.5, 0.4826], ["Ga", 0.6667, 0.8333, 0.4826], ["Ga", 0.5, 0.0, 0.4826], ["Ga", 0.6667, 0.3333, 0.4826], ["Ga", 0.8333, 0.6667, 0.4826], ["Ga", 0.8333, 0.1667, 0.4826], ["N", 0.1667, 0.6667, 0.4691], ["N", 0.3333, 1.0, 0.4691], ["N", 0.1667, 0.1667, 0.4691], ["N", 0.3333, 0.5, 0.4691], ["N", 0.5, 0.8333, 0.4691], ["N", 0.5, 0.3333, 0.4691], ["N", 0.6667, 0.6667, 0.4691], ["N", 0.8333, 1.0, 0.4691], ["N", 0.6667, 0.1667, 0.4691], ["N", 0.8333, 0.5, 0.4691], ["N", 0.0, 0.8333, 0.4691], ["N", 1.0, 0.3333, 0.4691], ["Ga", 0.1667, 0.6667, 0.4278], ["Ga", 0.3333, 1.0, 0.4278], ["Ga", 0.1667, 0.1667, 0.4278], ["Ga", 0.3333, 0.5, 0.4278], ["Ga", 0.5, 0.8333, 0.4278], ["Ga", 0.5, 0.3333, 0.4278], ["Ga", 0.6667, 0.6667, 0.4278], ["Ga", 0.8333, 1.0, 0.4278], ["Ga", 0.6667, 0.1667, 0.4278], ["Ga", 0.8333, 0.5, 0.4278], ["Ga", 0.0, 0.8333, 0.4278], ["Ga", 1.0, 0.3333, 0.4278], ["N", 0.0, 0.5, 0.4143], ["N", 0.1667, 0.8333, 0.4143], ["N", 0.0, 0.0, 0.4143], ["N", 0.1667, 0.3333, 0.4143], ["N", 0.3333, 0.6667, 0.4143], ["N", 0.3333, 0.1667, 0.4143], ["N", 0.5, 0.5, 0.4143], ["N", 0.6667, 0.8333, 0.4143], ["N", 0.5, 0.0, 0.4143], ["N", 0.6667, 0.3333, 0.4143], ["N", 0.8333, 0.6667, 0.4143], ["N", 0.8333, 0.1667, 0.4143], ["Ga", 0.0, 0.5, 0.373], ["Ga", 0.1667, 0.8333, 0.373], ["Ga", 0.0, 0.0, 0.373], ["Ga", 0.1667, 0.3333, 0.373], ["Ga", 0.3333, 0.6667, 0.373], ["Ga", 0.3333, 0.1667, 0.373], ["Ga", 0.5, 0.5, 0.373], ["Ga", 0.6667, 0.8333, 0.373], ["Ga", 0.5, 0.0, 0.373], ["Ga", 0.6667, 0.3333, 0.373], ["Ga", 0.8333, 0.6667, 0.373], ["Ga", 0.8333, 0.1667, 0.373], ["N", 0.1667, 0.6667, 0.3594], ["N", 0.3333, 1.0, 0.3594], ["N", 0.1667, 0.1667, 0.3594], ["N", 0.3333, 0.5, 0.3594], ["N", 0.5, 0.8333, 0.3594], ["N", 0.5, 0.3333, 0.3594], ["N", 0.6667, 0.6667, 0.3594], ["N", 0.8333, 1.0, 0.3594], ["N", 0.6667, 0.1667, 0.3594], ["N", 0.8333, 0.5, 0.3594], ["N", 0.0, 0.8333, 0.3594], ["N", 1.0, 0.3333, 0.3594], ["H", 0.3333, 1.0, 0.3379], ["H", 0.1667, 0.1667, 0.3379], ["H", 0.3333, 0.5, 0.3379], ["H", 0.5, 0.8333, 0.3379], ["H", 0.6667, 0.6667, 0.3379], ["H", 0.6667, 0.1667, 0.3379], ["H", 0.8333, 0.5, 0.3379], ["H", 0.0, 0.8333, 0.3379], ["H", 1.0, 0.3333, 0.3379], ["Ga", 0.9935, 0.5031, 0.996], ["Ga", 0.1641, 0.8354, 0.0001], ["Ga", 0.9849, 0.9888, 0.9999], ["Ga", 0.1628, 0.3321, 0.0034], ["Ga", 0.3194, 0.651, 0.9954], ["Ga", 0.3329, 0.1682, 0.0029], ["Ga", 0.4976, 0.4955, 0.0008], ["Ga", 0.6785, 0.8359, 0.9999], ["Ga", 0.4999, 0.999, 0.0052], ["Ga", 0.6618, 0.3316, 0.9999], ["Ga", 0.8308, 0.6732, 0.9963], ["Ga", 0.8326, 0.1675, 0.0009], ["N", 0.1648, 0.6675, 0.0115], ["N", 0.335, 0.0018, 0.0148], ["N", 0.1623, 0.1644, 0.0133], ["N", 0.3313, 0.4977, 0.0136], ["N", 0.497, 0.8259, 0.0088], ["N", 0.4969, 0.3305, 0.0156], ["N", 0.662, 0.661, 0.0137], ["N", 0.8335, 0.007, 0.0162], ["N", 0.6653, 0.1664, 0.0141], ["N", 0.8291, 0.4988, 0.012], ["N", 0.9978, 0.8313, 0.014], ["N", 0.9992, 0.3381, 0.0129], ["Ga", 0.1658, 0.6661, 0.0534], ["Ga", 0.3324, 0.9999, 0.0559], ["Ga", 0.1652, 0.1658, 0.055], ["Ga", 0.3341, 0.5004, 0.0548], ["Ga", 0.4996, 0.83, 0.054], ["Ga", 0.5005, 0.3336, 0.0556], ["Ga", 0.6674, 0.6653, 0.0544], ["Ga", 0.8341, 0.0012, 0.0558], ["Ga", 0.6679, 0.1684, 0.0553], ["Ga", 0.8335, 0.5007, 0.0533], ["Ga", 0.9987, 0.8322, 0.0545], ["Ga", 0.9993, 0.3347, 0.0545], ["N", 0.0, 0.5, 0.0683], ["N", 0.1667, 0.8333, 0.0683], ["N", 0.0, 0.0, 0.0683], ["N", 0.1667, 0.3333, 0.0683], ["N", 0.3333, 0.6667, 0.0683], ["N", 0.3333, 0.1667, 0.0683], ["N", 0.5, 0.5, 0.0683], ["N", 0.6667, 0.8333, 0.0683], ["N", 0.5, 0.0, 0.0683], ["N", 0.6667, 0.3333, 0.0683], ["N", 0.8333, 0.6667, 0.0683], ["N", 0.8333, 0.1667, 0.0683], ["Ga", 0.0, 0.5, 0.1096], ["Ga", 0.1667, 0.8333, 0.1096], ["Ga", 0.0, 0.0, 0.1096], ["Ga", 0.1667, 0.3333, 0.1096], ["Ga", 0.3333, 0.6667, 0.1096], ["Ga", 0.3333, 0.1667, 0.1096], ["Ga", 0.5, 0.5, 0.1096], ["Ga", 0.6667, 0.8333, 0.1096], ["Ga", 0.5, 0.0, 0.1096], ["Ga", 0.6667, 0.3333, 0.1096], ["Ga", 0.8333, 0.6667, 0.1096], ["Ga", 0.8333, 0.1667, 0.1096], ["N", 0.1667, 0.6667, 0.1232], ["N", 0.3333, 1.0, 0.1232], ["N", 0.1667, 0.1667, 0.1232], ["N", 0.3333, 0.5, 0.1232], ["N", 0.5, 0.8333, 0.1232], ["N", 0.5, 0.3333, 0.1232], ["N", 0.6667, 0.6667, 0.1232], ["N", 0.8333, 1.0, 0.1232], ["N", 0.6667, 0.1667, 0.1232], ["N", 0.8333, 0.5, 0.1232], ["N", 0.0, 0.8333, 0.1232], ["N", 1.0, 0.3333, 0.1232], ["Ga", 0.1667, 0.6667, 0.1645], ["Ga", 0.3333, 1.0, 0.1645], ["Ga", 0.1667, 0.1667, 0.1645], ["Ga", 0.3333, 0.5, 0.1645], ["Ga", 0.5, 0.8333, 0.1645], ["Ga", 0.5, 0.3333, 0.1645], ["Ga", 0.6667, 0.6667, 0.1645], ["Ga", 0.8333, 1.0, 0.1645], ["Ga", 0.6667, 0.1667, 0.1645], ["Ga", 0.8333, 0.5, 0.1645], ["Ga", 0.0, 0.8333, 0.1645], ["Ga", 1.0, 0.3333, 0.1645], ["N", 0.0, 0.5, 0.178], ["N", 0.1667, 0.8333, 0.178], ["N", 0.0, 0.0, 0.178], ["N", 0.1667, 0.3333, 0.178], ["N", 0.3333, 0.6667, 0.178], ["N", 0.3333, 0.1667, 0.178], ["N", 0.5, 0.5, 0.178], ["N", 0.6667, 0.8333, 0.178], ["N", 0.5, 0.0, 0.178], ["N", 0.6667, 0.3333, 0.178], ["N", 0.8333, 0.6667, 0.178], ["N", 0.8333, 0.1667, 0.178], ["Ga", 0.0, 0.5, 0.2193], ["Ga", 0.1667, 0.8333, 0.2193], ["Ga", 0.0, 0.0, 0.2193], ["Ga", 0.1667, 0.3333, 0.2193], ["Ga", 0.3333, 0.6667, 0.2193], ["Ga", 0.3333, 0.1667, 0.2193], ["Ga", 0.5, 0.5, 0.2193], ["Ga", 0.6667, 0.8333, 0.2193], ["Ga", 0.5, 0.0, 0.2193], ["Ga", 0.6667, 0.3333, 0.2193], ["Ga", 0.8333, 0.6667, 0.2193], ["Ga", 0.8333, 0.1667, 0.2193], ["N", 0.1667, 0.6667, 0.2328], ["N", 0.3333, 1.0, 0.2328], ["N", 0.1667, 0.1667, 0.2328], ["N", 0.3333, 0.5, 0.2328], ["N", 0.5, 0.8333, 0.2328], ["N", 0.5, 0.3333, 0.2328], ["N", 0.6667, 0.6667, 0.2328], ["N", 0.8333, 1.0, 0.2328], ["N", 0.6667, 0.1667, 0.2328], ["N", 0.8333, 0.5, 0.2328], ["N", 0.0, 0.8333, 0.2328], ["N", 1.0, 0.3333, 0.2328], ["H", 0.3333, 1.0, 0.2543], ["H", 0.1667, 0.1667, 0.2543], ["H", 0.3333, 0.5, 0.2543], ["H", 0.5, 0.8333, 0.2543], ["H", 0.6667, 0.6667, 0.2543], ["H", 0.6667, 0.1667, 0.2543], ["H", 0.8333, 0.5, 0.2543], ["H", 0.0, 0.8333, 0.2543], ["H", 1.0, 0.3333, 0.2543], ["O", 0.177, 0.0038, 0.9162], ["O", 0.5797, 0.0641, 0.9059], ["O", 0.1786, 0.878, 0.8689], ["Si", 0.0679, 0.33, 0.8221], ["Si", 0.6107, 0.48, 0.8988], ["Si", 0.7247, 0.161, 0.8883], ["Si", 0.182, 0.5187, 0.8746], ["O", 0.8006, 0.8489, 0.9728], ["O", 0.8393, 0.839, 0.7752], ["O", 0.8187, 0.624, 0.6325], ["Si", 0.5715, 0.7711, 0.7137], ["Si", 0.4889, 0.3219, 0.9499], ["O", 0.1105, 0.1222, 0.7701], ["Be", 0.3748, 0.1226, 0.7797], ["O", 0.7284, 0.5433, 0.6868], ["O", 0.6573, 0.9112, 0.6308], ["O", 0.3233, 0.1141, 0.7478], ["Si", 0.6346, 0.9541, 0.6619], ["Si", 0.8574, 0.8734, 0.809], ["O", 0.5651, 0.3938, 0.7283], ["O", 0.134, 0.4672, 0.8023], ["O", 0.7245, 0.058, 0.8643], ["O", 0.6084, 0.8559, 0.7437], ["O", 0.8551, 0.2312, 0.9098], ["O", 0.4493, 0.9432, 0.7752], ["Si", 0.3326, 0.8031, 0.7906], ["O", 0.0045, 0.4897, 0.9579], ["O", 0.8077, 0.7276, 0.8258], ["O", 0.8626, 0.9277, 0.8715], ["O", 0.3809, 0.683, 0.7923], ["O", 0.2469, 0.8368, 0.692], ["O", 0.4948, 0.7875, 0.9076], ["Si", 0.0101, 0.5165, 0.6834], ["O", 0.4729, 0.9176, 0.6663], ["Be", 0.4761, 0.2597, 0.7431], ["Si", 0.3195, 0.3351, 0.6435], ["O", 0.2081, 0.9009, 0.9642], ["O", 0.8843, 0.6525, 0.9614], ["O", 0.1774, 0.6487, 0.8599], ["O", 0.083, 0.3124, 0.7065], ["O", 0.7358, 0.2966, 0.8735], ["O", 0.4109, 0.7348, 0.7074], ["Si", 0.7006, 0.3792, 0.8506], ["Si", 0.1259, 0.4753, 0.9419], ["O", 0.7941, 0.3543, 0.7822], ["Si", 0.2286, 0.5713, 0.7779], ["O", 0.3135, 0.8699, 0.9146], ["O", 0.2159, 0.49, 0.7488], ["O", 0.5658, 0.597, 0.9011], ["Si", 0.1917, 0.023, 0.9499], ["Si", 0.4985, 0.6771, 0.8849], ["Be", 0.8871, 0.9312, 0.9017], ["O", 0.1561, 0.2502, 0.8195], ["O", 0.0505, 0.5105, 0.6256], ["O", 0.0035, 0.1021, 0.6716], ["O", 0.4652, 0.4656, 0.6334], ["O", 0.8989, 0.0365, 0.9253], ["O", 0.6098, 0.4377, 0.8662], ["O", 0.664, 0.8738, 0.6879], ["O", 0.8741, 0.3876, 0.6706], ["Si", 0.9824, 0.9564, 0.6594], ["Si", 0.9136, 0.7591, 0.7602], ["O", 0.0726, 0.3037, 0.9449], ["O", 0.2692, 0.5672, 0.9601], ["Si", 0.8886, 0.677, 0.928], ["O", 0.017, 0.5027, 0.7172], ["O", 0.8632, 0.8089, 0.6735], ["O", 0.8757, 0.8154, 0.9221], ["Si", 0.2627, 0.8135, 0.8523], ["O", 0.4199, 0.8898, 0.8652], ["Si", 0.1482, 0.1163, 0.8036], ["O", 0.6734, 0.2857, 0.6319], ["Si", 0.1542, 0.8257, 0.6648], ["Si", 0.1719, 0.8634, 0.9031], ["Si", 0.6499, 0.3395, 0.7935], ["O", 0.0609, 0.8816, 0.7466], ["O", 0.4861, 0.4536, 0.9635], ["O", 0.8123, 0.1441, 0.9634], ["O", 0.7175, 0.1199, 0.6688], ["O", 0.053, 0.0192, 0.9623], ["O", 0.1381, 0.5032, 0.9079], ["Si", 0.0693, 0.4015, 0.7316], ["Si", 0.4057, 0.8734, 0.6975], ["O", 0.9114, 0.2307, 0.8083], ["Si", 0.188, 0.5242, 0.6395], ["O", 0.6022, 0.2883, 0.9634], ["O", 0.7089, 0.1018, 0.7653], ["O", 0.7653, 0.5421, 0.9121], ["O", 0.3452, 0.559, 0.8739], ["Si", 0.1278, 0.2096, 0.6923], ["O", 0.5008, 0.3387, 0.9162], ["O", 0.2818, 0.8429, 0.819], ["O", 0.6739, 0.4961, 0.7951], ["O", 0.1602, 0.541, 0.6725], ["O", 0.5859, 0.6354, 0.7162], ["O", 0.2896, 0.1112, 0.8047], ["O", 0.293, 0.192, 0.6294], ["O", 0.1937, 0.3741, 0.6312], ["O", 0.1222, 0.9507, 0.6678], ["Si", 0.6697, 0.5498, 0.7184], ["O", 0.5266, 0.2375, 0.7728], ["O", 0.1951, 0.699, 0.7715], ["O", 0.1896, 0.8144, 0.6328], ["O", 0.5938, 0.7732, 0.8592], ["O", 0.0005, 0.665, 0.674], ["O", 0.3337, 0.6494, 0.6287], ["O", 0.0392, 0.7198, 0.9138], ["Si", 0.9109, 0.1812, 0.9362], ["O", 0.8111, 0.6469, 0.737], ["Si", 0.843, 0.2403, 0.7781], ["Si", 0.821, 0.6045, 0.8111], ["Si", 0.8373, 0.6558, 0.6652], ["O", 0.0195, 0.976, 0.8165], ["O", 0.1383, 0.1108, 0.7155], ["Si", 0.4568, 0.9065, 0.8987], ["Si", 0.1541, 0.0522, 0.7449], ["O", 0.9579, 0.2955, 0.7537], ["O", 0.762, 0.9349, 0.8205], ["O", 0.6127, 0.2734, 0.825], ["O", 0.8388, 0.5108, 0.8358], ["O", 0.4966, 0.9932, 0.7219], ["O", 0.2772, 0.3063, 0.6766], ["O", 0.9383, 0.6752, 0.7862], ["Be", 0.8928, 0.9209, 0.947], ["Si", 0.7361, 0.9231, 0.8546], ["O", 0.9503, 0.9466, 0.6267], ["Si", 0.7851, 0.2573, 0.6487], ["Si", 0.5702, 0.9761, 0.7512], ["O", 0.0816, 0.3819, 0.855], ["O", 0.8793, 0.2274, 0.6271], ["O", 0.3305, 0.177, 0.9601]]}, "definitions": "The barrier for holes is the channel's valence edge less the insulator's, and that for electrons is the insulator's conduction edge less the channel's. By our own rule, the glass's valence edge passes over one filled level for every 20 anions, which in oxides usually puts it 0.2 to 0.7 eV under the highest, and with nitrogen can put it further. Its conduction edge passes over up to as many empty levels that are spread over fewer than ten atoms.", "notes_on_the_results": {"known_limit": "Against 12 measured cases on GaN and SiC, ten of this method's conduction edges were within about 0.8 eV, as often high as low. MgO's was about 3 eV too low, and that of an oxide of Al and Ti 1.5 eV too high. So a change in the barrier for electrons between insulators was no better than predicting none. "}, "run_times": ["r²SCAN and HSE06 on the channel's crystal (4 atoms): 11 s on 16 vCPUs (Intel Xeon).", "melt, quench and vibrations of the glass with PET-MAD, 6 runs (116 atoms): 2,391 to 2,605 s each on 4 vCPUs (AMD EPYC).", "r²SCAN relaxation of the glass in the DFT code, 6 runs (116 atoms): 122 to 390 s each on 16 vCPUs (AMD EPYC, Intel Xeon).", "levels of the glass in the DFT code, once with HSE06 and twice with dielectric-dependent PBE0, 6 runs (116 atoms): 245 to 318 s each on 16 vCPUs (AMD EPYC, Intel Xeon).", "melt and quench of the insulator on the channel with PET-MAD, 10 runs (299 atoms): 760 to 2,266 s each on 16 vCPUs (AMD EPYC, Intel Xeon).", "r²SCAN relaxation of the stack in the DFT code, 10 runs (389 atoms): 322 to 597 s each on 16 vCPUs (AMD EPYC, Intel Xeon)."]}